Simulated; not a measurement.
{"formula": "RbNaScCl5", "space_group": "C2/c", "property": "relaxed structure and formation energy", "method": {"name": "r²SCAN+rVV10", "program": "dft"}, "notes": ["The hull is built from a list of measured and predicted phases of these elements, in the same method. Most of those were relaxed by a learned potential and then loosely by DFT, which in a few left the potential's cell as it was.", "In our tests the cohesive energies of 22 transition metals missed by 0.4 eV per atom on average, and a compound carries its elements' errors in proportion.", "A label such as Cl1 counts that element's sites, in the structure's order.", "The formation energy is relative to bcc Rb, bcc Na, hcp Sc (ferromagnetic in r²SCAN+rVV10, unlike the real metal; the moments lower that metal by about 40 meV per Sc atom) and Cl₂ molecules.", "Our list of phases has no other structure of this formula, so none was compared.", "The gap of a halide in r²SCAN+rVV10 is typically 25 to 35% too narrow, by our tests."], "values": {"formation_energy_eV_per_atom": -2.355, "energy_above_hull_meV_per_atom": 58, "cohesive_energy_eV_per_atom": 3.95, "band_gap_eV": 4.08, "gap_is_direct": false, "least_direct_gap_eV": 4.12, "density_g_per_cm3": 2.42, "volume_Å3_per_atom": 28.42, "magnetic_order": "none", "dimensions_of_bonding": 3, "is_polar": false, "nearest_neighbours_Å": {"Sc–Cl": 2.46, "Na–Cl": 2.62, "Rb–Cl": 3.24}, "neighbours": {"Rb": "9 Cl at 3.24 to 3.67 Å", "Na": "4 Cl (2 at 2.62 and 2 at 2.66 Å) [NaCl₄, with angles of 94, 97, 116 and 127°]", "Sc": "6 Cl (2 at 2.46, 2 at 2.49 and 2 at 2.52 Å) [ScCl₆ octahedron, angles 85 to 95°]", "Cl1": "2 Sc at 2.52 Å (139° apart) and 1 Rb at 3.35 Å", "Cl2": "1 Sc at 2.46 Å, 1 Na at 2.62 Å and 2 Rb at 3.24 and 3.65 Å", "Cl3": "1 Sc at 2.49 Å, 1 Na at 2.66 Å and 2 Rb at 3.44 and 3.67 Å"}, "lowest_mixture_of_other_formulas": [{"formula": "Rb3Sc2Cl9", "space_group": "R-3c", "share_of_atoms": 0.583, "formation_energy_eV_per_atom": -2.495, "structure_is_by_analogy": true}, {"formula": "Na3ScCl6", "space_group": "P2_1/c", "share_of_atoms": 0.417, "formation_energy_eV_per_atom": -2.299, "structure_is_from": "the Materials Project"}], "energy_above_that_mixture_meV_per_atom": 58}, "structure": {"cell": {"a": 8.116, "b": 12.281, "c": 9.444, "beta": 104.97}, "sites": [["Rb", "4e", 0, 0.3441, 0.25], ["Na", "4e", 0, 0.6713, 0.25], ["Sc", "4a", 0, 0, 0], ["Cl", "4e", 0, 0.0716, 0.25], ["Cl", "8f", 0.0992, 0.1836, 0.5867], ["Cl", "8f", 0.1977, 0.444, 0.9663]], "relaxed_in": "r²SCAN+rVV10", "before_relaxation": {"source": "a calculated one from the Alexandria database", "space_group": "C2/c", "cell": {"a": 8.628, "b": 12.602, "c": 9.853, "beta": 110}, "sites": [["Rb", "4e", 0, 0.3337, 0.25], ["Na", "4e", 0, 0.686, 0.25], ["Sc", "4a", 0, 0, 0], ["Cl", "4e", 0, 0.0556, 0.25], ["Cl", "8f", 0.09, 0.1853, 0.5762], ["Cl", "8f", 0.2054, 0.4491, 0.9377]]}}, "notes_on_the_results": {"notes": ["DFT reaches this structure both by itself and after a learned potential has taken the relaxation's first steps. No distortion of lower symmetry was looked for, except any that an order of spins or orbitals brings, so the crystal may be unstable against one.", "Through its 4 Cl, Na shares corners with 4 Sc. Through its 6 Cl, Sc shares corners with 4 Na and 2 Sc (Sc–Cl–Sc 139°). That count leaves out Rb.", "No moments survive from a start with parallel spins.", "The band gap is indirect, from the zone-boundary point k = (0.5, 0.5, −0.5) to Γ. The least direct gap lies at a point near k = (0, 0.22, 0). Here k is in the reciprocal axes of the conventional cell."], "on_the_method": {"known_error": "On compounds with a large volume per atom in our tests, it missed measured formation enthalpies by 0.06 eV per atom and volumes by 1.7% on average. Its competing phases and elements may have used any of our builds. Put on one zero, their energies agreed within 0.13 meV per atom in nine of ten, but about one magnetic run in fifty ended in another state."}}, "run_times": {"relaxation_and_ground_state": ["The learned potential PET-MAD, first guess at the structure, which DFT may not use (16 atoms): 13 s on 4 vCPUs (AMD EPYC).", "r²SCAN+rVV10 single point, 3 runs (16 atoms): from 8 s to 12 s (both of those: 3×3×3 k-mesh, spin-polarised) on 16 vCPUs (Intel Xeon), summing to 28 s.", "r²SCAN+rVV10 relaxation, 3 runs (16 atoms): from 6 s (3×3×3 k-mesh, 5 steps) to 12 s (16 k-points, 5 steps) on 16 vCPUs, summing to 24 s.", "r²SCAN+rVV10 single point with band energies, 2 runs (16 atoms, 3×3×3 k-mesh): 10 s (bands at 49 k-points) and 12 s (bands at 56 k-points) on 16 vCPUs (Intel Xeon).", "Together these used 21 vCPU-minutes."]}}